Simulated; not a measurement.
{"material": "amorphous Sc₀.₈Ba₀.₂O₁.₄ on InSb", "family": "amorphous insulators on silicon, germanium and other cubic channels", "design": {"channel": "InSb", "host": "Sc", "guest": "Ba", "share": 0.2, "nitrogen": 0}, "what": "one periodic stack of amorphous Sc₀.₈Ba₀.₂O₁.₄ and InSb(001), with two interfaces", "formula": "Ba15In48Sc60O117Sb40", "method": "A stack is periodic, with two abrupt interfaces on InSb(001), and has no native oxide, interlayer, hydrogen or fixed charge. Both of the channel's faces end in In. The insulator has just enough extra anions to take the electrons of the faces' cut bonds. The insulator was melted and quenched between the faces by the learned potential PET-MAD, with every mass set to 25 u, under restraints that keep the channel whole, its back bonds free of anions, the anions apart and the film unpolarised. Then r²SCAN relaxed it for up to about eight steps at one k-point, with the channel's inner planes held, and lined up the two sides by the potentials at their atoms. The insulator's edges are medians over 6 cells of the glass alone, which PET-MAD quenched and r²SCAN relaxed. They are from PBE0 with 1/ε∞ of exact exchange, in one snapshot of PET-MAD's zero-point and 300 K vibrations. The channel's edges are HSE06's at r²SCAN's lattice, with the valence edge raised as spin–orbit coupling raises r²SCAN's. The code is our DFT code, but for the channel's lattice and spin–orbit shift and the glass's ε∞, which are VASP's.", "check_against_measurements": {"summary": "This method failed its check, against internal photoemission from one group on 12 channels and photoemission from seven groups on silicon. Between channels, a change in the insulator's conduction edge over the channel's valence edge was 0.68 eV off (root mean square), where 0.5 was allowed and predicting no change gives 0.70. A change of insulator was 0.69 eV off for electrons, against 0.64, and 0.87 for holes, against 0.92. Without silica, both were about twice as far off as predicting no change. Against internal photoemission, the conduction edges of insulators other than silica lay 0.5 eV too low on silicon, on average, and 0.5 eV too high on germanium. Barriers for holes were 0.7 eV too high on average, and Al₂O₃'s and HfO₂'s on silicon 0.9 to 2.3 eV too high. Nine of the alloy channels weren't compared, SiGe among them. The channel's gap, which the barrier for electrons subtracts, is unchecked, as are the density, the permittivity and the bonds.", "properties": {}}, "caveats": ["The potential feels no long-range field, and it sets where the ions near the interface end up, and so the interface's dipole. Melting eight pairs again in r²SCAN moved their mean barriers by up to 0.7 eV, and the standard errors leave that out.", "A stack has a gap if r²SCAN gives it over 0.3 eV at its one k-point. The others are averaged in, and the mean is unsound if they are the majority.", "By our own rule, a cell is partly crystallised if its cations' strongest Bragg peak is over half a perfect crystal's. Glassy ones have 0.15 to 0.4 of it, and some lie between.", "The hybrid's gaps of these glasses can miss those of real films by about 2 eV either way. Silica's is 9.9 eV against a measured 8.9 (Afanas'ev and Stesmans, 2000)."], "caution": "Some of these results are doubtful; see the notes after them.", "this_stack": {"electron_barrier_ev": 2.826, "hole_barrier_ev": 2.764, "r2scan_gap_at_one_k_point_ev": 0.955}, "mean_of_all_stacks": {"electron_barrier_ev": 3.258, "hole_barrier_ev": 2.333, "percent_with_a_gap": 80.0}, "partly_crystallised": false, "strongest_bragg_peak_of_the_cations": 0.225, "mean_atom_of_the_channel_faces": {"bonds_to_insulator_anions": 2.5, "bonds_to_insulator_cations": 0.625, "bonds_along_the_face": 0.0, "share_with_under_four_bonds": 0.062}, "largest_force_left_ev_angstrom": 0.091, "quench_ps": 14.4, "structure_from_learned_potential": {"lattice_angstrom": [[13.113, 0.0, 0.0], [0.0, 13.113, 0.0], [0.0, 0.0, 37.66]], "sites_fractional": [["In", 0.0031, 0.016, 0.4305], ["In", 0.2882, 0.2539, 0.4387], ["In", 0.9813, 0.4744, 0.4457], ["In", 0.2215, 0.7077, 0.4535], ["In", 0.5495, 0.0227, 0.43], ["In", 0.7509, 0.2515, 0.4384], ["In", 0.4859, 0.4935, 0.4338], ["In", 0.8016, 0.8054, 0.4328], ["Sb", 0.1321, 0.3708, 0.3983], ["Sb", 0.3855, 0.1161, 0.3929], ["Sb", 0.1377, 0.8701, 0.3997], ["Sb", 0.3623, 0.6342, 0.3975], ["Sb", 0.6313, 0.383, 0.3922], ["Sb", 0.8727, 0.1359, 0.3884], ["Sb", 0.6423, 0.8759, 0.3879], ["Sb", 0.8902, 0.6289, 0.3964], ["In", 0.0088, 0.257, 0.3491], ["In", 0.2472, 0.9948, 0.35], ["In", 0.0072, 0.755, 0.3505], ["In", 0.2474, 0.498, 0.3506], ["In", 0.504, 0.2551, 0.3493], ["In", 0.7574, 0.0065, 0.3455], ["In", 0.4987, 0.7489, 0.3497], ["In", 0.7594, 0.5123, 0.35], ["Sb", 0.125, 0.125, 0.3047], ["Sb", 0.375, 0.375, 0.3047], ["Sb", 0.125, 0.625, 0.3047], ["Sb", 0.375, 0.875, 0.3047], ["Sb", 0.625, 0.125, 0.3047], ["Sb", 0.875, 0.375, 0.3047], ["Sb", 0.625, 0.625, 0.3047], ["Sb", 0.875, 0.875, 0.3047], ["In", 0.0, 0.0, 0.2611], ["In", 0.25, 0.25, 0.2611], ["In", 0.0, 0.5, 0.2611], ["In", 0.25, 0.75, 0.2611], ["In", 0.5, 0.0, 0.2611], ["In", 0.75, 0.25, 0.2611], ["In", 0.5, 0.5, 0.2611], ["In", 0.75, 0.75, 0.2611], ["Sb", 0.125, 0.375, 0.2176], ["Sb", 0.375, 0.125, 0.2176], ["Sb", 0.125, 0.875, 0.2176], ["Sb", 0.375, 0.625, 0.2176], ["Sb", 0.625, 0.375, 0.2176], ["Sb", 0.875, 0.125, 0.2176], ["Sb", 0.625, 0.875, 0.2176], ["Sb", 0.875, 0.625, 0.2176], ["In", 0.0, 0.25, 0.1741], ["In", 0.25, 0.0, 0.1741], ["In", 0.0, 0.75, 0.1741], ["In", 0.25, 0.5, 0.1741], ["In", 0.5, 0.25, 0.1741], ["In", 0.75, 0.0, 0.1741], ["In", 0.5, 0.75, 0.1741], ["In", 0.75, 0.5, 0.1741], ["Sb", 0.125, 0.125, 0.1306], ["Sb", 0.375, 0.375, 0.1306], ["Sb", 0.125, 0.625, 0.1306], ["Sb", 0.375, 0.875, 0.1306], ["Sb", 0.625, 0.125, 0.1306], ["Sb", 0.875, 0.375, 0.1306], ["Sb", 0.625, 0.625, 0.1306], ["Sb", 0.875, 0.875, 0.1306], ["In", 0.0064, 0.993, 0.0875], ["In", 0.2472, 0.2547, 0.086], ["In", 0.9987, 0.5019, 0.0871], ["In", 0.2534, 0.747, 0.0882], ["In", 0.4991, 0.9996, 0.0872], ["In", 0.7509, 0.25, 0.0886], ["In", 0.5001, 0.4996, 0.0852], ["In", 0.7498, 0.753, 0.0856], ["Sb", 0.1452, 0.4081, 0.0425], ["Sb", 0.3708, 0.1184, 0.0431], ["Sb", 0.1474, 0.8842, 0.0452], ["Sb", 0.3748, 0.6301, 0.0412], ["Sb", 0.6404, 0.3805, 0.0439], ["Sb", 0.867, 0.1174, 0.0451], ["Sb", 0.6245, 0.8836, 0.0408], ["Sb", 0.8764, 0.6269, 0.0421], ["In", 0.0218, 0.2484, 0.0246], ["In", 0.295, 0.9671, 0.9911], ["In", 0.0223, 0.7515, 0.0079], ["In", 0.2433, 0.5704, 0.9831], ["In", 0.5089, 0.2484, 0.0074], ["In", 0.7131, 0.0415, 0.9975], ["In", 0.5317, 0.7286, 0.9988], ["In", 0.7354, 0.5273, 0.9962], ["O", 0.3495, 0.8738, 0.9473], ["O", 0.9551, 0.9587, 0.5423], ["O", 0.7631, 0.211, 0.9074], ["O", 0.6757, 0.6348, 0.6804], ["O", 0.1263, 0.0486, 0.8358], ["Sc", 0.5093, 0.931, 0.7319], ["O", 0.1223, 0.7741, 0.4925], ["O", 0.708, 0.0218, 0.8706], ["O", 0.7858, 0.555, 0.944], ["O", 0.3616, 0.0176, 0.6249], ["Sc", 0.3094, 0.9861, 0.7589], ["O", 0.5494, 0.2229, 0.8166], ["O", 0.5489, 0.1782, 0.8922], ["Ba", 0.6372, 0.1994, 0.6814], ["Ba", 0.2581, 0.1658, 0.6962], ["Sc", 0.0528, 0.8394, 0.5332], ["Sc", 0.9679, 0.6782, 0.7773], ["O", 0.7481, 0.965, 0.5198], ["Sc", 0.6238, 0.381, 0.814], ["Sc", 0.0661, 0.6387, 0.707], ["O", 0.3791, 0.5991, 0.9512], ["O", 0.9099, 0.299, 0.5336], ["Ba", 0.8112, 0.5296, 0.721], ["Ba", 0.9981, 0.5459, 0.9334], ["O", 0.5989, 0.5685, 0.9098], ["Sc", 0.6266, 0.0667, 0.5859], ["Sc", 0.4078, 0.347, 0.6543], ["O", 0.9728, 0.8141, 0.9602], ["Sc", 0.3878, 0.7355, 0.926], ["Sc", 0.0377, 0.6386, 0.4986], ["Sc", 0.1314, 0.6663, 0.8609], ["O", 0.6822, 0.0626, 0.8034], ["Sc", 0.4421, 0.7164, 0.7602], ["O", 0.2626, 0.2434, 0.4949], ["O", 0.7141, 0.5709, 0.6131], ["O", 0.9499, 0.0331, 0.9281], ["Ba", 0.169, 0.4954, 0.7894], ["O", 0.5585, 0.982, 0.5506], ["Sc", 0.6331, 0.2378, 0.9303], ["O", 0.9243, 0.4911, 0.578], ["O", 0.4852, 0.4254, 0.8294], ["O", 0.9322, 0.9913, 0.7863], ["Sc", 0.2314, 0.6591, 0.5495], ["O", 0.5406, 0.7572, 0.5361], ["Sc", 0.8753, 0.7782, 0.8621], ["O", 0.9079, 0.1294, 0.8613], ["Ba", 0.4079, 0.2713, 0.8566], ["Ba", 0.7833, 0.8876, 0.7436], ["O", 0.2068, 0.5915, 0.6954], ["O", 0.6716, 0.3446, 0.4879], ["O", 0.6113, 0.0418, 0.727], ["O", 0.2851, 0.5145, 0.567], ["Sc", 0.4572, 0.0228, 0.6634], ["Sc", 0.5492, 0.7204, 0.6734], ["O", 0.5709, 0.9455, 0.4777], ["O", 0.574, 0.8174, 0.7588], ["O", 0.6831, 0.3727, 0.562], ["Sc", 0.667, 0.9034, 0.6429], ["Sc", 0.827, 0.9888, 0.827], ["Sc", 0.2029, 0.7618, 0.7777], ["Sc", 0.0825, 0.0254, 0.7866], ["O", 0.8896, 0.6455, 0.8283], ["Sc", 0.6155, 0.5122, 0.6499], ["O", 0.3749, 0.0149, 0.7102], ["Sc", 0.0159, 0.4172, 0.5435], ["O", 0.1453, 0.1071, 0.914], ["O", 0.0059, 0.5555, 0.7472], ["Ba", 0.2597, 0.2672, 0.9565], ["O", 0.8153, 0.1702, 0.4876], ["O", 0.3431, 0.0807, 0.9515], ["O", 0.1459, 0.7772, 0.5685], ["O", 0.6457, 0.4648, 0.7688], ["O", 0.4837, 0.6039, 0.6447], ["Ba", 0.3871, 0.907, 0.5672], ["O", 0.4179, 0.6554, 0.881], ["O", 0.0161, 0.7319, 0.8909], ["Ba", 0.5696, 0.898, 0.8245], ["O", 0.6678, 0.4932, 0.8504], ["O", 0.1593, 0.9393, 0.96], ["O", 0.7637, 0.8436, 0.6769], ["Sc", 0.0692, 0.0615, 0.9565], ["O", 0.3079, 0.6592, 0.5017], ["O", 0.7475, 0.9847, 0.9478], ["O", 0.4977, 0.3446, 0.5246], ["O", 0.7409, 0.7644, 0.9752], ["Sc", 0.5167, 0.5345, 0.8654], ["O", 0.0789, 0.7494, 0.7432], ["Sc", 0.5339, 0.2739, 0.4759], ["O", 0.6194, 0.7682, 0.622], ["O", 0.455, 0.0216, 0.7784], ["Sc", 0.5354, 0.3194, 0.5777], ["O", 0.523, 0.5554, 0.5616], ["Ba", 0.696, 0.6519, 0.8015], ["O", 0.3063, 0.6433, 0.7787], ["Sc", 0.2493, 0.3844, 0.5959], ["O", 0.3444, 0.9773, 0.8727], ["O", 0.6358, 0.3862, 0.9355], ["Sc", 0.6047, 0.4629, 0.5193], ["Sc", 0.935, 0.5007, 0.8463], ["O", 0.7316, 0.7563, 0.4794], ["Sc", 0.2586, 0.9957, 0.9167], ["O", 0.3522, 0.8373, 0.7552], ["O", 0.3014, 0.1158, 0.5601], ["O", 0.4157, 0.3532, 0.4524], ["O", 0.952, 0.3688, 0.8241], ["O", 0.5972, 0.0427, 0.6407], ["Sc", 0.9538, 0.2579, 0.4825], ["O", 0.9443, 0.7348, 0.5325], ["Ba", 0.0104, 0.6533, 0.602], ["O", 0.0128, 0.1078, 0.4796], ["O", 0.6073, 0.1492, 0.9756], ["O", 0.1021, 0.5635, 0.5379], ["O", 0.8901, 0.9254, 0.4574], ["Sc", 0.6339, 0.6846, 0.5766], ["Sc", 0.4524, 0.6457, 0.5226], ["O", 0.7782, 0.7622, 0.9036], ["O", 0.9065, 0.5721, 0.4864], ["O", 0.9361, 0.6457, 0.6728], ["Ba", 0.5179, 0.992, 0.9276], ["O", 0.8661, 0.4259, 0.8869], ["O", 0.7362, 0.7708, 0.5507], ["Sc", 0.1083, 0.797, 0.9282], ["Sc", 0.6127, 0.068, 0.5078], ["O", 0.1227, 0.5796, 0.459], ["Sc", 0.8291, 0.8794, 0.5708], ["O", 0.2585, 0.5512, 0.8504], ["Sc", 0.4053, 0.5645, 0.5977], ["Sc", 0.8284, 0.8466, 0.9461], ["Sc", 0.5044, 0.4759, 0.9465], ["O", 0.5936, 0.5871, 0.982], ["Sc", 0.3518, 0.5598, 0.6847], ["O", 0.6543, 0.4151, 0.6893], ["O", 0.5316, 0.3922, 0.6257], ["O", 0.1203, 0.6695, 0.9743], ["O", 0.9181, 0.9253, 0.866], ["Sc", 0.7585, 0.2691, 0.5265], ["O", 0.451, 0.6567, 0.7112], ["O", 0.4179, 0.4235, 0.7013], ["O", 0.0611, 0.5328, 0.8705], ["Sc", 0.6561, 0.1586, 0.8491], ["O", 0.3665, 0.6958, 0.5731], ["O", 0.1898, 0.914, 0.7893], ["Ba", 0.2422, 0.4489, 0.4964], ["Sc", 0.8154, 0.0692, 0.9046], ["Sc", 0.6451, 0.8493, 0.5115], ["O", 0.7189, 0.568, 0.5369], ["O", 0.5716, 0.2607, 0.7413], ["O", 0.4799, 0.1512, 0.5014], ["O", 0.2075, 0.4692, 0.9414], ["O", 0.1289, 0.3415, 0.5669], ["Sc", 0.3636, 0.1642, 0.6074], ["O", 0.6223, 0.1539, 0.4541], ["O", 0.5119, 0.1775, 0.5909], ["Sc", 0.8036, 0.715, 0.6533], ["Sc", 0.8746, 0.021, 0.4991], ["Sc", 0.3519, 0.6624, 0.8316], ["O", 0.8658, 0.7779, 0.6098], ["O", 0.3707, 0.3103, 0.5769], ["Sc", 0.7236, 0.4697, 0.9028], ["Sc", 0.2956, 0.5424, 0.9033], ["O", 0.4238, 0.4481, 0.9003], ["O", 0.7719, 0.8444, 0.823], ["O", 0.1883, 0.0855, 0.7521], ["Sc", 0.7779, 0.4856, 0.5764], ["O", 0.2719, 0.2706, 0.6359], ["O", 0.5279, 0.8777, 0.6789], ["O", 0.3252, 0.4752, 0.6364], ["O", 0.4404, 0.1909, 0.6643], ["Sc", 0.0309, 0.0331, 0.8778], ["O", 0.5186, 0.5481, 0.4861], ["O", 0.0999, 0.6678, 0.8077], ["O", 0.7341, 0.2861, 0.8368], ["O", 0.0526, 0.3795, 0.4909], ["O", 0.7431, 0.9668, 0.6007], ["Sc", 0.3746, 0.2187, 0.5298], ["Ba", 0.1223, 0.1581, 0.5386], ["Sc", 0.6739, 0.6839, 0.9363], ["O", 0.1077, 0.175, 0.9885], ["O", 0.1434, 0.9073, 0.8894], ["Sc", 0.8106, 0.6708, 0.5127], ["Sc", 0.5727, 0.1285, 0.7719], ["O", 0.8832, 0.3434, 0.4477], ["O", 0.2224, 0.6927, 0.9092], ["O", 0.5352, 0.7687, 0.9436], ["O", 0.4951, 0.6827, 0.8119], ["Sc", 0.2267, 0.9235, 0.8446], ["O", 0.6798, 0.1593, 0.5475], ["Sc", 0.5596, 0.4045, 0.7302], ["O", 0.2514, 0.7735, 0.8351], ["O", 0.8321, 0.6968, 0.7549], ["O", 0.4466, 0.3466, 0.9703], ["Sc", 0.8708, 0.2843, 0.8575]]}, "structure_after_r2scan": {"lattice_angstrom": [[13.113, 0.0, 0.0], [0.0, 13.113, 0.0], [0.0, 0.0, 37.66]], "sites_fractional": [["In", 0.9952, 0.0009, 0.4306], ["In", 0.2806, 0.2401, 0.4368], ["In", 0.978, 0.4546, 0.4455], ["In", 0.2109, 0.6881, 0.4535], ["In", 0.5425, 0.0079, 0.4286], ["In", 0.7422, 0.2372, 0.4378], ["In", 0.4772, 0.4775, 0.4328], ["In", 0.7977, 0.7881, 0.4319], ["Sb", 0.1286, 0.3612, 0.3971], ["Sb", 0.3823, 0.1064, 0.3911], ["Sb", 0.1357, 0.8623, 0.3999], ["Sb", 0.3576, 0.625, 0.3977], ["Sb", 0.6291, 0.3769, 0.3921], ["Sb", 0.8695, 0.1263, 0.3885], ["Sb", 0.6419, 0.8658, 0.3868], ["Sb", 0.8923, 0.6188, 0.396], ["In", 0.0029, 0.2501, 0.3489], ["In", 0.2413, 0.9893, 0.3496], ["In", 0.0044, 0.7519, 0.3507], ["In", 0.2431, 0.4934, 0.3506], ["In", 0.5005, 0.251, 0.3495], ["In", 0.753, 0.0013, 0.345], ["In", 0.4941, 0.7439, 0.3499], ["In", 0.7561, 0.5089, 0.3502], ["Sb", 0.125, 0.125, 0.3047], ["Sb", 0.375, 0.375, 0.3047], ["Sb", 0.125, 0.625, 0.3047], ["Sb", 0.375, 0.875, 0.3047], ["Sb", 0.625, 0.125, 0.3047], ["Sb", 0.875, 0.375, 0.3047], ["Sb", 0.625, 0.625, 0.3047], ["Sb", 0.875, 0.875, 0.3047], ["In", 0.0, 0.0, 0.2611], ["In", 0.25, 0.25, 0.2611], ["In", 0.0, 0.5, 0.2611], ["In", 0.25, 0.75, 0.2611], ["In", 0.5, 0.0, 0.2611], ["In", 0.75, 0.25, 0.2611], ["In", 0.5, 0.5, 0.2611], ["In", 0.75, 0.75, 0.2611], ["Sb", 0.125, 0.375, 0.2176], ["Sb", 0.375, 0.125, 0.2176], ["Sb", 0.125, 0.875, 0.2176], ["Sb", 0.375, 0.625, 0.2176], ["Sb", 0.625, 0.375, 0.2176], ["Sb", 0.875, 0.125, 0.2176], ["Sb", 0.625, 0.875, 0.2176], ["Sb", 0.875, 0.625, 0.2176], ["In", 0.0, 0.25, 0.1741], ["In", 0.25, 0.0, 0.1741], ["In", 0.0, 0.75, 0.1741], ["In", 0.25, 0.5, 0.1741], ["In", 0.5, 0.25, 0.1741], ["In", 0.75, 0.0, 0.1741], ["In", 0.5, 0.75, 0.1741], ["In", 0.75, 0.5, 0.1741], ["Sb", 0.125, 0.125, 0.1306], ["Sb", 0.375, 0.375, 0.1306], ["Sb", 0.125, 0.625, 0.1306], ["Sb", 0.375, 0.875, 0.1306], ["Sb", 0.625, 0.125, 0.1306], ["Sb", 0.875, 0.375, 0.1306], ["Sb", 0.625, 0.625, 0.1306], ["Sb", 0.875, 0.875, 0.1306], ["In", 0.9989, 0.0003, 0.0865], ["In", 0.2511, 0.2507, 0.0853], ["In", 0.9989, 0.5006, 0.0873], ["In", 0.2532, 0.7482, 0.087], ["In", 0.4935, 0.0046, 0.0864], ["In", 0.7434, 0.2575, 0.087], ["In", 0.498, 0.4996, 0.0838], ["In", 0.7443, 0.757, 0.0855], ["Sb", 0.1433, 0.4042, 0.042], ["Sb", 0.3647, 0.115, 0.0392], ["Sb", 0.1374, 0.8825, 0.0439], ["Sb", 0.3653, 0.6255, 0.0386], ["Sb", 0.6385, 0.389, 0.0396], ["Sb", 0.857, 0.1198, 0.0427], ["Sb", 0.6131, 0.8808, 0.0397], ["Sb", 0.8692, 0.6249, 0.043], ["In", 0.0167, 0.2464, 0.022], ["In", 0.266, 0.959, 0.9863], ["In", 0.0105, 0.749, 0.0068], ["In", 0.2225, 0.5608, 0.9818], ["In", 0.5046, 0.2507, 0.006], ["In", 0.7034, 0.035, 0.995], ["In", 0.521, 0.7241, 0.9945], ["In", 0.7228, 0.5591, 0.9915], ["O", 0.3172, 0.8626, 0.9428], ["O", 0.9413, 0.9359, 0.5416], ["O", 0.7396, 0.1846, 0.8981], ["O", 0.6529, 0.6097, 0.6786], ["O", 0.0944, 0.0255, 0.8288], ["Sc", 0.4857, 0.9019, 0.732], ["O", 0.1049, 0.7577, 0.4896], ["O", 0.6625, 0.9979, 0.8707], ["O", 0.7603, 0.549, 0.9374], ["O", 0.3444, 0.9994, 0.6267], ["Sc", 0.2918, 0.9662, 0.7568], ["O", 0.5269, 0.1985, 0.8152], ["O", 0.5268, 0.1655, 0.8909], ["Ba", 0.6249, 0.1752, 0.6817], ["Ba", 0.2181, 0.1037, 0.6831], ["Sc", 0.0409, 0.8193, 0.532], ["Sc", 0.9386, 0.6534, 0.7749], ["O", 0.7355, 0.9402, 0.5171], ["Sc", 0.5997, 0.3589, 0.8102], ["Sc", 0.0401, 0.6107, 0.7055], ["O", 0.3532, 0.588, 0.9482], ["O", 0.8948, 0.2836, 0.5329], ["Ba", 0.7868, 0.5012, 0.7193], ["Ba", 0.9771, 0.5342, 0.9323], ["O", 0.5702, 0.5575, 0.903], ["Sc", 0.616, 0.0452, 0.585], ["Sc", 0.386, 0.3234, 0.6553], ["O", 0.9451, 0.799, 0.959], ["Sc", 0.3575, 0.7239, 0.9228], ["Sc", 0.0281, 0.6189, 0.4986], ["Sc", 0.1, 0.6522, 0.8596], ["O", 0.6666, 0.043, 0.801], ["Sc", 0.4188, 0.6913, 0.7597], ["O", 0.2554, 0.2212, 0.4925], ["O", 0.6965, 0.5494, 0.6117], ["O", 0.9289, 0.0431, 0.9219], ["Ba", 0.1106, 0.4543, 0.7987], ["O", 0.5445, 0.9619, 0.5496], ["Sc", 0.6193, 0.2228, 0.9263], ["O", 0.9104, 0.4714, 0.578], ["O", 0.4605, 0.4024, 0.8257], ["O", 0.9087, 0.9666, 0.7798], ["Sc", 0.2205, 0.6342, 0.5508], ["O", 0.5282, 0.7343, 0.5341], ["Sc", 0.8447, 0.7662, 0.86], ["O", 0.8738, 0.1056, 0.8513], ["Ba", 0.3868, 0.2528, 0.8557], ["Ba", 0.757, 0.8578, 0.7409], ["O", 0.1807, 0.5735, 0.6904], ["O", 0.6616, 0.3248, 0.487], ["O", 0.5838, 0.0205, 0.7239], ["O", 0.2746, 0.4876, 0.5657], ["Sc", 0.4464, 0.0047, 0.6645], ["Sc", 0.5275, 0.6976, 0.6732], ["O", 0.5605, 0.9236, 0.4753], ["O", 0.556, 0.7886, 0.7584], ["O", 0.6681, 0.3495, 0.5619], ["Sc", 0.6489, 0.8787, 0.6412], ["Sc", 0.8089, 0.9769, 0.8202], ["Sc", 0.1679, 0.7345, 0.7766], ["Sc", 0.0597, 0.9989, 0.7792], ["O", 0.8578, 0.6283, 0.8271], ["Sc", 0.5934, 0.4911, 0.6482], ["O", 0.3544, 0.9897, 0.7081], ["Sc", 0.0025, 0.398, 0.5432], ["O", 0.1241, 0.0969, 0.9054], ["O", 0.9787, 0.5287, 0.7462], ["Ba", 0.2519, 0.2654, 0.9533], ["O", 0.8063, 0.152, 0.4866], ["O", 0.3166, 0.0692, 0.9473], ["O", 0.1346, 0.7555, 0.5666], ["O", 0.6229, 0.4452, 0.7654], ["O", 0.4613, 0.5836, 0.6441], ["Ba", 0.3794, 0.8789, 0.5705], ["O", 0.384, 0.6405, 0.8786], ["O", 0.9861, 0.7212, 0.8887], ["Ba", 0.5531, 0.8844, 0.8245], ["O", 0.6419, 0.4738, 0.8458], ["O", 0.128, 0.9366, 0.9552], ["O", 0.7459, 0.8167, 0.6743], ["Sc", 0.0495, 0.067, 0.9497], ["O", 0.2924, 0.6392, 0.5023], ["O", 0.7344, 0.9629, 0.9468], ["O", 0.4855, 0.3211, 0.5227], ["O", 0.7068, 0.7303, 0.9751], ["Sc", 0.4887, 0.5205, 0.8577], ["O", 0.0466, 0.7241, 0.741], ["Sc", 0.5238, 0.2544, 0.4743], ["O", 0.6003, 0.7452, 0.6197], ["O", 0.4361, 0.0016, 0.7767], ["Sc", 0.517, 0.303, 0.5762], ["O", 0.5119, 0.5304, 0.5601], ["Ba", 0.6687, 0.6323, 0.7985], ["O", 0.2794, 0.6303, 0.7761], ["Sc", 0.234, 0.3583, 0.595], ["O", 0.315, 0.9601, 0.8671], ["O", 0.6088, 0.3711, 0.9291], ["Sc", 0.5928, 0.4425, 0.5183], ["Sc", 0.8971, 0.4847, 0.8465], ["O", 0.7244, 0.7332, 0.4769], ["Sc", 0.2336, 0.9837, 0.9116], ["O", 0.3478, 0.823, 0.7528], ["O", 0.2947, 0.0861, 0.5581], ["O", 0.4087, 0.3363, 0.4495], ["O", 0.9315, 0.358, 0.8224], ["O", 0.5828, 0.0204, 0.6388], ["Sc", 0.9429, 0.2393, 0.4825], ["O", 0.933, 0.7138, 0.5314], ["Ba", 0.9977, 0.632, 0.6023], ["O", 0.0038, 0.0892, 0.4797], ["O", 0.5988, 0.1425, 0.973], ["O", 0.0902, 0.5416, 0.5381], ["O", 0.8811, 0.91, 0.456], ["Sc", 0.6207, 0.6619, 0.575], ["Sc", 0.4373, 0.6226, 0.5231], ["O", 0.7475, 0.7534, 0.9021], ["O", 0.8994, 0.5498, 0.4857], ["O", 0.913, 0.6172, 0.6707], ["Ba", 0.4982, 0.982, 0.9253], ["O", 0.8341, 0.4012, 0.8848], ["O", 0.7229, 0.7465, 0.5481], ["Sc", 0.081, 0.7881, 0.9254], ["Sc", 0.5991, 0.0433, 0.5071], ["O", 0.1145, 0.559, 0.459], ["Sc", 0.8156, 0.8538, 0.5693], ["O", 0.2252, 0.5336, 0.8493], ["Sc", 0.394, 0.5315, 0.5978], ["Sc", 0.799, 0.8201, 0.9472], ["Sc", 0.4809, 0.4658, 0.9423], ["O", 0.5688, 0.5769, 0.9755], ["Sc", 0.3278, 0.5398, 0.683], ["O", 0.6296, 0.3875, 0.6857], ["O", 0.4981, 0.3838, 0.6218], ["O", 0.1014, 0.6633, 0.9725], ["O", 0.882, 0.9158, 0.8664], ["Sc", 0.7458, 0.2477, 0.5259], ["O", 0.427, 0.6374, 0.71], ["O", 0.3981, 0.4062, 0.7001], ["O", 0.0274, 0.5175, 0.8682], ["Sc", 0.6348, 0.1398, 0.8478], ["O", 0.3568, 0.6674, 0.5731], ["O", 0.1688, 0.8906, 0.784], ["Ba", 0.2334, 0.4259, 0.4982], ["Sc", 0.79, 0.0365, 0.8988], ["Sc", 0.6342, 0.824, 0.5085], ["O", 0.709, 0.5433, 0.5355], ["O", 0.5538, 0.2401, 0.7404], ["O", 0.47, 0.1282, 0.4976], ["O", 0.1813, 0.46, 0.94], ["O", 0.1128, 0.3179, 0.5662], ["Sc", 0.3553, 0.1419, 0.6057], ["O", 0.6154, 0.1376, 0.4518], ["O", 0.5026, 0.1598, 0.5887], ["Sc", 0.7823, 0.6864, 0.6509], ["Sc", 0.8623, 0.0019, 0.4988], ["Sc", 0.3172, 0.6412, 0.8293], ["O", 0.8485, 0.7497, 0.6077], ["O", 0.3528, 0.2839, 0.5736], ["Sc", 0.6955, 0.4573, 0.8988], ["Sc", 0.2707, 0.5286, 0.9014], ["O", 0.395, 0.4338, 0.8972], ["O", 0.7519, 0.8286, 0.8196], ["O", 0.1647, 0.0601, 0.7455], ["Sc", 0.764, 0.4627, 0.5761], ["O", 0.257, 0.2437, 0.6335], ["O", 0.5107, 0.8549, 0.6776], ["O", 0.3021, 0.4502, 0.6357], ["O", 0.428, 0.1705, 0.6621], ["Sc", 0.0065, 0.0202, 0.873], ["O", 0.5047, 0.5267, 0.4856], ["O", 0.0675, 0.6457, 0.8062], ["O", 0.7131, 0.2667, 0.8305], ["O", 0.0434, 0.3583, 0.4911], ["O", 0.7282, 0.9404, 0.5989], ["Sc", 0.3656, 0.1909, 0.5278], ["Ba", 0.1152, 0.1372, 0.5371], ["Sc", 0.6371, 0.6696, 0.929], ["O", 0.0904, 0.1824, 0.9807], ["O", 0.1138, 0.8951, 0.8852], ["Sc", 0.8006, 0.6472, 0.5115], ["Sc", 0.5515, 0.1069, 0.77], ["O", 0.8779, 0.3254, 0.4461], ["O", 0.1908, 0.6817, 0.9065], ["O", 0.5085, 0.7618, 0.9389], ["O", 0.467, 0.6387, 0.8122], ["Sc", 0.1973, 0.9048, 0.8401], ["O", 0.6729, 0.1319, 0.5456], ["Sc", 0.5366, 0.3822, 0.7279], ["O", 0.2155, 0.753, 0.8326], ["O", 0.8045, 0.6695, 0.7515], ["O", 0.4282, 0.3437, 0.9702], ["Sc", 0.8433, 0.2624, 0.8541]]}, "definitions": "The barrier for holes is the channel's valence edge less the insulator's, and that for electrons is the insulator's conduction edge less the channel's. By our own rule, the glass's valence edge passes over one filled level for every 20 anions, which in oxides usually puts it 0.2 to 0.7 eV under the highest, and with nitrogen can put it further. Its conduction edge passes over up to as many empty levels that are spread over fewer than ten atoms.", "notes_on_the_results": {"caveats": ["The channel has next to no gap in this calculation, and any that the real one has would lower the barrier for electrons."]}, "run_times": ["r²SCAN and HSE06 on the channel's crystal in our DFT code (8 atoms): 59 s on 16 vCPUs (AMD EPYC).", "melt, quench and vibrations of the glass with PET-MAD, 6 runs (108 atoms): 1,109 to 1,247 s each on 4 vCPUs (Intel Xeon).", "r²SCAN relaxation of the glass in our DFT code, 6 runs (108 atoms): 198 to 375 s each on 16 vCPUs (AMD EPYC, Intel Xeon).", "levels of the glass in our DFT code, once with HSE06 and twice with dielectric-dependent PBE0, 6 runs (108 atoms): 497 to 1,147 s each on 16 vCPUs (Intel Xeon).", "melt and quench of the insulator on the channel with PET-MAD, 10 runs (280 atoms): 749 to 1,735 s each on 16 vCPUs (AMD EPYC, Intel Xeon).", "r²SCAN relaxation of the stack in our DFT code, 10 runs (280 atoms): 552 to 1,532 s each on 16 vCPUs (AMD EPYC, Intel Xeon)."]}